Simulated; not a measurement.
{"material": "amorphous SiO₂/largely crystalline HfO₂ with an oxide layer of 75% Ag and 25% Sr", "family": "dipole layers between amorphous silica and largely crystalline hafnia", "design": {"dopant": "Ag", "codopant": "Sr", "share": 25}, "added_cations_1e14_per_cm2": {"Ag": 5.44, "Sr": 1.81}, "method": "Learned potentials made this structure. NEP89 quenched the two films, and PET-MAD relaxed them, and then, with every mass set to 25 u, melted the middle of the stack at 5000 K, held it at 3200 K for 4.5 ps, cooled it to 1400 K in 9 ps and then to 100 K, and relaxed it. r²SCAN at 500 eV (PAW, Γ point, dipole correction) then relaxed it for up to 12 steps, towards 0.12 eV/Å. Atoms tagged 0 stayed where the potentials put them, and those tagged 2 moved as one body. The undoped stacks' and crystalline oxides' values were calculated beforehand in the DFT code, with the same PAW files. A threshold shift is the vacuum step of a blank, which is the same stack with a layer of HfO₂, less this stack's.", "check_against_measurements": "This method missed its check: for six elements, differences between mean shifts were 0.32 V off, where 0.25 was allowed and predicting no change gives 0.44. That supports a large change's direction, and not its size. The other quantities are unchecked. No measured shift was compared for Ag. Measured with Sr alone, in other stacks: the most negative of five caps of unknown dose (Kirsch et al., Applied Physics Letters, 2008), whose shifts were 0.25 to 0.6 V in size (Sivasubramani et al., VLSI Symposium 2007).", "limits": "There is no silicon channel, gate metal or fixed charge, and the layer was put at the interface by hand. The potentials have no explicit long-range electrostatics. PET-MAD's energies favour large dipoles more than r²SCAN's do, so it probably exaggerates differences between layers. The slab's free faces can set its gap. The melt's height is fixed by an assumed volume for each oxide, which the added thickness mostly repeats.", "note": "This is one small glass. Its step scatters from glass to glass by 0.6 to 1.2 V, depending on the layer, so only the mean of many is a prediction. A state's shares are as the DFT code divides it among the atoms, and another division would give other shares.", "zero_of_the_shifts": "The blank only adds HfO₂ to HfO₂, which should shift nothing, yet its vacuum step lies 0.26 ± 0.05 V from that of the stack with no layer, for an unknown cause. So the zero of these shifts is unsure by about that much, and those from the blank were mostly more negative than the measured ones.", "threshold_shift_of_all_cells_V": {"mean": -1.051, "standard_error": 0.075, "cells": 123, "mean_from_the_stack_with_no_layer": -0.787}, "r2SCAN": {"vacuum_step_hafnia_less_silica_eV": -0.895, "slab_gap_eV": 2.509, "highest_filled_state_shares": {"O": 0.36, "Si": 0.02, "Hf": 0.01, "Ag": 0.61, "Sr": 0.0}, "lowest_empty_state_shares": {"O": 0.44, "Si": 0.05, "Hf": 0.05, "Ag": 0.44, "Sr": 0.02}, "threshold_shift_V": 0.121, "largest_force_left_eV_per_angstrom": 0.107, "dopants": {"Ag": {"effective_coordination_number": 2.87, "oxygen_bond_angstrom": 2.268, "share_of_its_oxygens_on_Si": 0.67, "share_of_its_oxygens_on_Hf": 0.53}, "Sr": {"effective_coordination_number": 4.07, "oxygen_bond_angstrom": 2.421, "share_of_its_oxygens_on_Si": 0.44, "share_of_its_oxygens_on_Hf": 0.56}}, "Si_O_Si_bridges": 41, "oxygens_on_one_Si": 14, "O_O_bonds": 0}, "structure_from_the_learned_potentials": {"cell_angstrom": [10.5, 10.5, 29.0], "elements": "O O O O O O Si O O O O Si O Si O O O O O O Si Si O O O Si O O Si Si O O Si O O O Si Si O O O Si O Si O Si O O O O O Si Si Si O O Si Si O Si O Si O Si O O O Si O O O Si O O O Hf O O O Hf Hf Hf O O O Hf Hf O O O O O O O O O O O Hf O O Hf O Hf O Hf O O Hf Hf O O Hf O O Hf Hf Hf O O O O O Hf Hf Hf O O O O O O Hf O O O Hf Hf O O Hf Hf O O Ag Ag Ag Sr O Ag Ag Ag O O O O Sr", "tags": "1000110101101101010001000110101111010011010010111001100011011011001000101211222212112122121222211111122121122121211221122221211112122112111222121111111111111", "positions_angstrom": [[4.706, 3.75, 11.749], [0.661, 9.747, 8.373], [6.392, 0.08, 6.108], [7.056, 6.276, 7.998], [0.85, 1.3, 10.172], [6.469, 4.62, 9.917], [3.548, 4.322, 8.62], [1.874, 3.684, 17.528], [1.014, 5.761, 5.75], [1.606, 9.394, 10.856], [10.254, 7.19, 17.49], [2.032, 4.522, 6.049], [5.399, 6.282, 11.792], [7.63, 9.054, 9.829], [0.21, 8.219, 6.255], [8.494, 2.2, 9.668], [8.786, 9.761, 7.098], [3.866, 5.32, 9.845], [6.623, 9.384, 8.522], [3.448, 2.837, 9.267], [7.683, 5.137, 8.929], [5.406, 7.906, 11.8], [4.848, 4.446, 7.651], [6.923, 8.059, 6.173], [3.56, 4.6, 5.397], [9.862, 6.807, 9.594], [4.509, 9.397, 15.878], [0.083, 6.417, 8.162], [1.474, 10.458, 9.619], [8.781, 2.547, 8.123], [6.709, 8.325, 10.93], [1.023, 6.46, 13.404], [2.879, 9.394, 11.871], [4.043, 8.497, 11.179], [0.452, 0.403, 5.995], [2.366, 6.509, 17.929], [10.4, 6.648, 6.552], [6.131, 1.59, 6.676], [0.351, 6.64, 10.873], [0.737, 8.432, 15.215], [1.228, 3.154, 5.6], [5.759, 8.908, 14.877], [7.602, 1.926, 7.235], [0.953, 1.858, 6.561], [8.956, 8.166, 9.461], [5.069, 4.354, 6.044], [8.78, 5.664, 9.961], [8.293, 10.314, 10.659], [6.539, 1.493, 11.519], [2.431, 1.623, 7.171], [10.278, 2.245, 7.615], [10.05, 8.375, 16.355], [8.059, 1.404, 11.008], [3.51, 1.493, 8.363], [5.62, 2.829, 5.724], [5.017, 1.381, 7.829], [9.446, 3.201, 13.248], [5.152, 4.987, 10.836], [8.871, 6.285, 6.065], [10.293, 6.142, 12.374], [3.414, 0.427, 12.151], [7.275, 6.494, 6.406], [8.173, 3.652, 14.106], [1.787, 7.61, 14.271], [2.263, 4.556, 7.661], [8.531, 4.134, 7.991], [9.035, 1.944, 12.194], [10.399, 9.663, 6.928], [6.222, 5.468, 5.652], [3.064, 0.186, 9.172], [2.381, 8.738, 13.259], [7.186, 9.444, 6.987], [9.409, 1.966, 18.073], [4.109, 10.177, 23.59], [0.463, 8.888, 19.465], [9.402, 7.286, 19.405], [9.346, 2.53, 21.589], [7.606, 7.736, 23.545], [7.611, 10.179, 23.593], [5.857, 3.778, 23.173], [5.83, 2.042, 19.352], [7.608, 1.119, 22.068], [6.94, 3.842, 19.211], [5.758, 10.226, 18.929], [4.107, 2.484, 23.54], [4.824, 1.91, 12.418], [4.112, 6.364, 22.067], [9.358, 10.5, 21.779], [5.812, 7.373, 18.175], [4.106, 4.927, 23.598], [10.025, 9.846, 17.078], [2.352, 2.524, 21.588], [0.612, 4.924, 23.603], [9.354, 7.778, 21.587], [5.86, 0.001, 21.776], [4.85, 2.201, 14.264], [8.718, 7.998, 15.565], [7.765, 1.39, 19.954], [4.126, 7.25, 16.76], [7.525, 6.636, 19.991], [0.193, 2.576, 14.077], [5.861, 9.029, 23.165], [5.854, 2.527, 21.585], [2.24, 7.828, 19.46], [7.607, 4.928, 23.602], [9.018, 3.259, 19.499], [4.805, 5.35, 17.124], [0.602, 2.482, 23.543], [9.356, 3.778, 23.177], [5.382, 5.259, 19.026], [5.86, 5.248, 21.783], [5.427, 1.779, 17.404], [7.608, 6.367, 22.073], [4.095, 6.555, 20.01], [4.228, 3.648, 19.233], [2.362, 9.026, 23.166], [0.612, 6.361, 22.07], [6.383, 8.505, 19.628], [0.587, 3.734, 19.672], [2.368, 7.773, 21.581], [7.601, 2.485, 23.546], [4.116, 7.734, 23.538], [9.36, 5.251, 21.79], [2.278, 2.428, 19.26], [4.108, 1.115, 22.065], [0.82, 5.164, 18.225], [9.261, 5.125, 18.532], [3.445, 8.797, 18.205], [0.707, 1.102, 19.915], [0.617, 7.732, 23.537], [8.302, 9.042, 19.239], [2.36, 5.246, 21.78], [9.359, 9.03, 23.17], [6.889, 10.032, 14.832], [0.703, 6.402, 19.962], [0.61, 10.173, 23.596], [9.754, 0.054, 18.918], [4.264, 0.084, 17.574], [3.986, 1.238, 19.948], [2.356, 10.498, 21.777], [0.607, 1.114, 22.07], [2.358, 3.777, 23.173], [2.678, 1.226, 17.64], [5.861, 7.776, 21.581], [7.641, 6.498, 16.915], [0.556, 3.419, 10.462], [7.423, 5.83, 14.213], [3.864, 3.288, 16.217], [5.853, 7.373, 15.459], [7.11, 1.803, 14.974], [1.433, 1.572, 12.57], [10.159, 2.229, 16.107], [8.963, 6.912, 12.761], [2.94, 6.961, 15.176], [5.532, 8.586, 13.256], [10.075, 4.477, 12.32], [8.672, 9.152, 13.473]]}, "structure_after_r2SCAN": {"cell_angstrom": [10.5, 10.5, 29.0], "elements": "O O O O O O Si O O O O Si O Si O O O O O O Si Si O O O Si O O Si Si O O Si O O O Si Si O O O Si O Si O Si O O O O O Si Si Si O O Si Si O Si O Si O Si O O O Si O O O Si O O O Hf O O O Hf Hf Hf O O O Hf Hf O O O O O O O O O O O Hf O O Hf O Hf O Hf O O Hf Hf O O Hf O O Hf Hf Hf O O O O O Hf Hf Hf O O O O O O Hf O O O Hf Hf O O Hf Hf O O Ag Ag Ag Sr O Ag Ag Ag O O O O Sr", "tags": "1000110101101101010001000110101111010011010010111001100011011011001000101211222212112122121222211111122121122121211221122221211112122112111222121111111111111", "positions_angstrom": [[4.74, 3.701, 11.754], [0.661, 9.747, 8.373], [6.392, 0.08, 6.108], [7.056, 6.276, 7.998], [0.826, 1.198, 10.229], [6.467, 4.58, 9.89], [3.548, 4.322, 8.62], [2.532, 3.444, 17.312], [1.014, 5.761, 5.75], [1.672, 9.271, 10.779], [10.893, 6.948, 17.273], [2.032, 4.522, 6.049], [5.423, 6.238, 11.761], [7.697, 9.006, 9.779], [0.21, 8.219, 6.255], [8.57, 2.182, 9.656], [8.786, 9.761, 7.098], [3.865, 5.298, 9.856], [6.623, 9.384, 8.522], [3.448, 2.837, 9.267], [7.683, 5.137, 8.929], [5.494, 7.852, 11.652], [4.848, 4.446, 7.651], [6.923, 8.059, 6.173], [3.56, 4.6, 5.397], [9.891, 6.768, 9.596], [5.012, 9.194, 15.719], [0.083, 6.417, 8.162], [1.486, 10.406, 9.616], [8.781, 2.547, 8.123], [6.842, 8.162, 10.83], [1.338, 6.198, 13.277], [3.026, 9.254, 11.679], [4.207, 8.471, 10.891], [0.452, 0.403, 5.995], [2.98, 6.278, 17.692], [10.4, 6.648, 6.552], [6.131, 1.59, 6.676], [0.465, 6.532, 10.791], [1.121, 8.239, 14.986], [1.228, 3.154, 5.6], [6.133, 8.749, 14.578], [7.602, 1.926, 7.235], [0.953, 1.858, 6.561], [9.037, 8.148, 9.403], [5.069, 4.354, 6.044], [8.762, 5.68, 9.974], [8.371, 10.253, 10.598], [6.568, 1.43, 11.292], [2.431, 1.623, 7.171], [10.278, 2.245, 7.615], [10.538, 8.168, 16.225], [8.126, 1.328, 10.945], [3.51, 1.493, 8.363], [5.62, 2.829, 5.724], [5.017, 1.381, 7.829], [9.57, 3.11, 13.139], [5.162, 4.938, 10.828], [8.871, 6.285, 6.065], [10.52, 6.009, 12.314], [3.476, 0.306, 12.011], [7.275, 6.494, 6.406], [8.384, 3.583, 14.09], [2.167, 7.359, 14.089], [2.263, 4.556, 7.661], [8.531, 4.134, 7.991], [9.051, 1.865, 12.157], [10.399, 9.663, 6.928], [6.222, 5.468, 5.652], [3.064, 0.186, 9.172], [2.659, 8.476, 13.028], [7.186, 9.444, 6.987], [10.059, 1.708, 17.859], [4.768, 9.844, 23.314], [1.068, 8.624, 19.257], [10.002, 6.988, 19.16], [10.004, 2.197, 21.312], [8.264, 7.404, 23.268], [8.27, 9.846, 23.316], [6.515, 3.445, 22.896], [6.509, 1.738, 19.079], [8.266, 0.786, 21.791], [7.616, 3.519, 18.941], [6.438, 9.953, 18.681], [4.765, 2.151, 23.263], [4.906, 1.791, 12.232], [4.77, 6.031, 21.79], [10.017, 10.167, 21.502], [6.464, 7.095, 17.832], [4.764, 4.594, 23.322], [10.583, 9.636, 16.935], [3.01, 2.191, 21.311], [1.27, 4.591, 23.326], [10.012, 7.445, 21.311], [6.519, -0.332, 21.499], [5.187, 1.846, 14.054], [9.131, 7.853, 15.564], [8.46, 1.042, 19.681], [4.69, 7.0, 16.511], [8.132, 6.29, 19.709], [0.356, 2.454, 13.886], [6.519, 8.696, 22.888], [6.513, 2.194, 21.308], [2.816, 7.585, 19.221], [8.265, 4.596, 23.326], [9.68, 2.999, 19.267], [5.402, 5.101, 16.845], [1.26, 2.149, 23.267], [10.014, 3.446, 22.901], [6.06, 4.974, 18.731], [6.518, 4.915, 21.506], [6.069, 1.479, 17.133], [8.267, 6.034, 21.796], [4.799, 6.224, 19.734], [4.922, 3.337, 18.957], [3.02, 8.693, 22.889], [1.271, 6.028, 21.794], [6.968, 8.192, 19.33], [1.235, 3.482, 19.431], [3.026, 7.44, 21.304], [8.259, 2.152, 23.269], [4.774, 7.402, 23.262], [10.018, 4.919, 21.514], [2.91, 2.172, 19.01], [4.766, 0.782, 21.789], [1.453, 4.909, 17.961], [9.899, 4.843, 18.242], [4.129, 8.514, 18.071], [1.338, 0.832, 19.671], [1.275, 7.399, 23.261], [8.896, 8.719, 19.03], [3.018, 4.913, 21.504], [10.018, 8.697, 22.894], [7.336, 9.787, 14.463], [1.329, 6.115, 19.702], [1.268, 9.84, 23.32], [10.306, -0.2, 18.776], [4.844, -0.166, 17.424], [4.637, 0.913, 19.643], [3.015, 10.165, 21.5], [1.266, 0.781, 21.793], [3.016, 3.444, 22.896], [3.266, 0.978, 17.412], [6.519, 7.443, 21.304], [8.293, 6.051, 16.667], [0.788, 3.309, 10.478], [7.569, 5.66, 14.038], [4.482, 3.022, 16.02], [6.27, 7.188, 15.072], [7.466, 1.554, 14.935], [1.695, 1.428, 12.621], [10.453, 1.994, 15.864], [9.255, 6.835, 12.776], [3.357, 6.765, 14.98], [5.515, 8.603, 13.063], [10.208, 4.366, 12.211], [9.348, 9.07, 13.496]]}, "run_times": ["melt and quench of 2 cells with the learned potential PET-MAD, 64 runs (157 atoms): 2,708 to 5,599 s each on 4 vCPUs (AMD EPYC, Intel Xeon).", "r²SCAN relaxation, 125 runs (157 atoms): 108 to 845 s each on 16 vCPUs (AMD EPYC, Intel Xeon).", "HSE06 single point, 4 runs (157 atoms): 424 to 968 s each on 16 vCPUs (AMD EPYC, Intel Xeon)."]}